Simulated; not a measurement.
{"formula": "PbSe", "space_group": "Fm-3m", "property": "a dopant's or impurity's charge states, levels and formation energy", "of": {"defect": "Ni on Pb's site"}, "series": ["Guests on Pb's site in PbSe (Fm-3m)", "Ni on Pb's site in different crystals"], "results": {"r²SCAN+rVV10": {"method": {"name": "r²SCAN+rVV10 supercell at one k-point, searched from several starting structures in PBEsol, corrected for its size, and set against HSE06's band edges, with the energies of the states that are stable or nearly so from a larger supercell of 128 atoms at four k-points", "program": "VASP 6.6.1 for the supercells and the alignment of the band edges, and our DFT code for the host's permittivities, gap in HSE06 and competing phases, with our own scripts for the search, the relaxations and the size correction", "known_error": "As it's run here, against 45 measured levels of 3d metals on a site (19 in Si or Ge), this method was 0.21 eV off on average, or 17% of the gap (101% at worst), and mostly too high, where guessing mid-gap is 24% off. Any that it didn't find in the gap (8) count as at its edge. That missed our pass mark, since it often mistook the change from one guest to another. As it's run here, 30 levels of 3d metals were 0.19 eV from measured ones on average, or 22% of their mean depth, and mostly too high. Any that it didn't find in the gap (1) count as at its edge. For impurities of all sorts it missed our pass mark in Ge, since it lacked over a fifth of the levels and it often mistook the change from one guest to another: 29 levels were 24% of the gap off on average, and mostly too high. The tests of the method as it's run here weren't blind: the calculation, and our rules for which values count, were refined after results on those cases had been seen, though nothing was fitted to them. With earlier builds and no larger supercell, a blind test passed our mark on 28 levels of Ti to Cu, nearly all in tetrahedral semiconductors, whose depths were 0.18 eV from measured ones on average (21% of the mean depth), though both in gaps of over 3.5 eV were 0.8 eV too high. Formation energies were checked only for 8 interstitial 3d metals in Si, and were 0.43 eV (16%) from measured ones on average, and mostly too low.", "formation_energies": "They are VASP's, all lowered by 0.05 eV, which is our DFT code's difference from it on single points at a charge of 0, each with its own elements. That is because VASP's PAW files here are lighter."}, "values": {"host_band_gap_in_HSE06_eV": 0.72, "stable_charges": [0, -1], "further_charges_may_be_stable": true, "transition_levels": [{"charges": "0/-1", "above_valence_band_eV": 0.56, "below_conduction_band_eV": 0.16}], "formation_energy_with_fermi_level_at_valence_band_top_eV": {"0": 1.21, "-1": 1.76, "-2": 2.57}, "formation_energy_with_fermi_level_in_mid_gap_eV": 1.21, "growth_for_these_energies": {"favours_the_defect": "most", "chemical_potentials_from_elements_at_0_K_eV": {"Ni": 0.0, "Pb": -0.59}, "in_equilibrium_with": ["solid NiSe from the Materials Project"]}, "unpaired_electrons": {"0": 2, "-1": 1}, "capture_of_a_carrier": {"charge_before": -1, "captures": "hole", "zero_phonon_line_eV": 0.56, "relaxation_energy_eV": null, "mean_phonon_energy_meV": null, "huang_rhys_factor": null, "classical_barrier_to_nonradiative_capture_eV": null, "emission_peak_if_radiative_eV": null, "emission_width_at_300_K_eV": null}}, "bader_charges": {"method": "Bader's partition of r²SCAN+rVV10's density in our DFT code, on VASP's structures and spins, in units of e. They are usually much smaller than formal charges.", "by_the_cell's_charge": {"0": {"guest": 0.75, "atom_that_it_replaces": 0.96, "nearest_neighbours": [{"element": "Se", "count": 4, "mean_charge": -0.9, "in_the_perfect_crystal": -0.96}]}, "−1": {"guest": 0.39, "atom_that_it_replaces": 0.96, "nearest_neighbours": [{"element": "Se", "count": 3, "mean_charge": -0.92, "in_the_perfect_crystal": -0.96}]}}}, "second_code": {"method": "Our DFT code repeated the stable states in r²SCAN+rVV10 as single points on VASP's structures and spins, with its own PAW files and its own energies of the elements. It then searched each for a lower electronic state, with the spin free and the atoms held. The structures, the band edges, any change in a larger supercell and any hydrogen-like estimate are taken from the first calculation, so those aren't checked.", "levels_above_valence_band": {"(0/−1)": {"VASP_eV": 0.56, "dft_eV": 0.59, "difference_as_percent_of_the_gap": 4.4}}, "formation_energy_from_the_elements_in_mid_gap": {"VASP_eV": 1.84, "dft_eV": 1.79, "difference_as_percent": -2.7}, "search_by_charge": {"0": "It found no state more than 0.05 eV lower.", "−1": "It found no state more than 0.05 eV lower."}}}, "HSE06": {"method": {"name": "HSE06 supercell at one k-point, with the atoms relaxed from where r²SCAN+rVV10 left them after a search in PBEsol, and corrected for its size, with r²SCAN+rVV10's changes of energy in a larger supercell of 128 atoms at four k-points", "program": "Our DFT code, after the semilocal runs in VASP 6.6.1, with our own scripts for the search, the relaxations and the size correction", "known_error": "As it's run here, against 45 measured levels of 3d metals on a site (19 in Si or Ge), this method was 0.18 eV off on average, or 16% of the gap (101% at worst), where guessing mid-gap is 24% off. Any that it didn't find in the gap (7) count as at its edge. That missed our pass mark, since it often mistook the change from one guest to another. As it's run here, 30 levels of 3d metals were 0.18 eV from measured ones on average, or 21% of their mean depth. Any that it didn't find in the gap (5) count as at its edge. For impurities of all sorts it missed our pass mark in Ge, since it lacked over a fifth of the levels and it often mistook the change from one guest to another: 30 levels were 24% of the gap off on average, and mostly too high. The tests of the method as it's run here weren't blind: the calculation, and our rules for which values count, were refined after results on those cases had been seen, though nothing was fitted to them."}, "values": {"host_band_gap_eV": 0.72, "stable_charges": [0, -1], "transition_levels": [{"charges": "0/-1", "above_valence_band_eV": 0.57, "below_conduction_band_eV": 0.15}], "capture_of_a_carrier": {"charge_before": -1, "captures": "hole", "zero_phonon_line_eV": 0.57, "relaxation_energy_eV": 0.72, "classical_barrier_to_nonradiative_capture_eV": 0.01, "emission_peak_if_radiative_eV": null, "emission_width_at_300_K_eV": null}}}, "DD-RSH-CAM": {"method": {"name": "DD-RSH-CAM supercell at one k-point, with the atoms relaxed from where r²SCAN+rVV10 left them after a search in PBEsol, and corrected for its size, with r²SCAN+rVV10's changes of energy in a larger supercell of 128 atoms at four k-points", "program": "Our DFT code, after the semilocal runs in VASP 6.6.1, with our own scripts for the search, the relaxations and the size correction", "known_error": "As it's run here, against 42 measured levels of 3d metals on a site (19 in Si or Ge), this method was 0.23 eV off on average, or 19% of the gap (89% at worst), where guessing mid-gap is 24% off. Any that it didn't find in the gap (7) count as at its edge. That missed our pass mark, since it often mistook the change from one guest to another. It gave no value for 3 more. As it's run here, 27 levels of 3d metals were 0.44 eV from measured ones on average, or 51% of their mean depth. We count that as a miss. Any that it didn't find in the gap (7) count as at its edge. It gave no value for 3 more, which may be the harder ones. For impurities of all sorts it missed our pass mark in Ge, since it lacked over a fifth of the levels and it often mistook the change from one guest to another: 30 levels were 23% of the gap off on average, and mostly too high. The tests of the method as it's run here weren't blind: the calculation, and our rules for which values count, were refined after results on those cases had been seen, though nothing was fitted to them."}, "values": {"host_band_gap_eV": 0.54, "stable_charges": [0], "transition_levels": []}}}, "formation_energy_from_the_elements_in_mid_gap": {"about": "The guest comes from its element at 0 K, and any atom that it replaces returns to its own, so no compound limits their chemical potentials. The Fermi level is in the middle of HSE06's gap, and each method has its own lowest charge there. The elements have r²SCAN's structures and magnetic orders in each method, but for weak moments and moves worth under 0.05 eV, and any change that r²SCAN found in a larger supercell is added in each. Unless it's noted otherwise, the r²SCAN and rev-vdW-DF2 values are VASP's, shifted by our DFT code's difference from it on single points in r²SCAN. The HSE06 value comes from the same code and supercells as its levels, with no dispersion forces. The rev-vdW-DF2 value comes from single points in VASP on r²SCAN's structures and spins, at each charge within 0.5 eV of the lowest in r²SCAN. HSE06's and rev-vdW-DF2's formation energies haven't been checked against measurements. The charge in mid-gap is 0 in r²SCAN+rVV10, 0 in HSE06, −1 in rev-vdW-DF2. HSE06's value rests on elemental Ni, and a hybrid is poorly suited to a magnetic metal.", "r²SCAN+rVV10": {"program": "VASP, shifted towards our DFT code", "charge": 0, "energy_eV": 1.79}, "HSE06": {"program": "our DFT code", "charge": 0, "energy_eV": 0.79, "by_charge_with_fermi_level_at_valence_band_top_eV": {"0": 0.79, "−1": 1.35}}, "rev-vdW-DF2": {"program": "VASP, shifted towards our DFT code", "charge": -1, "energy_eV": 2.03}, "agreement": {"on_the_sign": "they agree", "spread_eV": 1.24, "spread_as_percent_of_the_mean_size": 81}}, "explaining_quantities": {"about": "These are for the first supercell, and the charges that came out stable, except those whose energy is only an estimate. Each functional relaxes from the last one's structure, and stops once it's predicted to gain under 8 meV more (16 in r²SCAN, after its first step), so distances may be a few hundredths of an Å off its own minimum, or still the last one's. One k-point can split bonds that should be equal, by as much as 6% for a soft centre in a narrow gap, and so a splitting of that size doesn't show a real distortion. A guest's move off its site may be false too. Orbitals are Kohn–Sham ones at the supercell's one k-point, which misses the band edges, and count from that functional's own valence-band top with no correction for the cell's charge, so they aren't transition levels. The nearest atoms needn't all be bonded.", "host_band_edges_on_r²SCAN+rVV10's_structure_with_the_mean_potentials_aligned": {"r²SCAN+rVV10": {"valence_band_top_eV": 0.0, "conduction_band_bottom_eV": 0.57}, "HSE06": {"valence_band_top_eV": -0.12, "conduction_band_bottom_eV": 0.6}}, "host_static_permittivity_in_r²SCAN_principal_values": [215.4, 215.4, 215.4], "r²SCAN+rVV10": {"moments_and_shares": "within VASP's atomic spheres", "nearest_atoms_of_the_replaced_atom_Å": {"Se": [3.07, 3.07, 3.07, 3.07, 3.07, 3.07]}, "by_charge": {"0": {"nearest_atoms_Å": {"Se": [2.49, 2.49, 2.5, 2.5, 3.52, 3.53]}, "guest_off_its_site_Å": 0.47, "largest_move_of_a_host_atom_Å": 0.66, "the_cell's_moment_μB": 2, "moment_on_the_guest_μB": 1.4, "highest_filled_orbital": {"eV": -0.38, "percent_on_the_guest": 3}, "lowest_empty_orbital": {"eV": 0.44, "percent_on_the_guest": 81}}, "-1": {"nearest_atoms_Å": {"Se": [2.34, 2.37, 2.38], "Pb": [3.11, 3.25, 3.35]}, "guest_off_its_site_Å": 1.46, "largest_move_of_a_host_atom_Å": 0.32, "the_cell's_moment_μB": 1, "moment_on_the_guest_μB": 0.86, "highest_filled_orbital": {"eV": -0.1, "percent_on_the_guest": 80}, "lowest_empty_orbital": {"eV": 0.82, "percent_on_the_guest": 56}}}}, "HSE06": {"moments_and_shares": "Hirshfeld's and Voronoi's, in our DFT code", "nearest_atoms_of_the_replaced_atom_Å": {"Se": [3.07, 3.07, 3.07, 3.07, 3.07, 3.07]}, "by_charge": {"0": {"nearest_atoms_Å": {"Se": [2.51, 2.53, 2.53, 2.53, 3.48, 3.48]}, "guest_off_its_site_Å": 0.43, "largest_move_of_a_host_atom_Å": 0.62, "the_cell's_moment_μB": 2, "moment_on_the_guest_μB": 1.6, "highest_filled_orbital": {"eV": -0.45, "percent_on_the_guest": 1}, "lowest_empty_orbital": {"eV": 1.08, "percent_on_the_guest": 20}}, "-1": {"nearest_atoms_Å": {"Se": [2.41, 2.43, 2.46], "Pb": [3.2, 3.34, 3.39]}, "guest_off_its_site_Å": 1.37, "largest_move_of_a_host_atom_Å": 0.23, "the_cell's_moment_μB": 1, "moment_on_the_guest_μB": 0.95, "highest_filled_orbital": {"eV": -0.36, "percent_on_the_guest": 3}, "lowest_empty_orbital": {"eV": 1.1, "percent_on_the_guest": 1}}}}, "DD-RSH-CAM": {"moments_and_shares": "Hirshfeld's and Voronoi's, in our DFT code", "nearest_atoms_of_the_replaced_atom_Å": {"Se": [3.07, 3.07, 3.07, 3.07, 3.07, 3.07]}, "by_charge": {"0": {"nearest_atoms_Å": {"Se": [2.56, 2.58, 2.59, 2.59, 3.37, 3.37]}, "guest_off_its_site_Å": 0.38, "largest_move_of_a_host_atom_Å": 0.56, "the_cell's_moment_μB": 2, "moment_on_the_guest_μB": 1.84, "highest_filled_orbital": {"eV": -0.49, "percent_on_the_guest": 0}, "lowest_empty_orbital": {"eV": 0.96, "percent_on_the_guest": 1}}}}}, "structure": {"host": {"relaxed_in": "r²SCAN+rVV10", "relaxed_by": "our DFT code", "cell": {"a": 6.141}, "sites": [["Pb", "4a", 0, 0, 0], ["Se", "4b", 0.5, 0.5, 0.5]], "starting_structure": "a measured one from the Crystallography Open Database"}, "defect_in_r²SCAN+rVV10": {"supercell_vectors_Å": [[9.211, 0.0, -9.211], [0.0, 9.211, -9.211], [9.211, 9.211, 0.0]], "the_16_nearest_atoms_from_the_guest_by_charge_Å": {"0": [["Se", -0.36, 2.43, -0.37], ["Se", 2.47, 0.01, -0.31], ["Se", -0.32, 0.02, 2.48], ["Se", -0.36, -2.44, -0.37], ["Se", -0.35, 0.02, -3.5], ["Se", -3.51, 0.02, -0.36], ["Pb", 2.83, 0.04, 2.83], ["Pb", -0.24, -3.02, 2.78], ["Pb", 2.79, -3.02, -0.24], ["Pb", -0.23, 3.09, 2.75], ["Pb", 2.76, 3.09, -0.24], ["Pb", -3.31, 0.03, 2.74], ["Pb", 2.76, 0.03, -3.32], ["Pb", -3.28, -2.96, -0.26], ["Pb", -0.25, -2.97, -3.29], ["Pb", -3.26, 3.03, -0.26]], "-1": [["Se", -0.89, 0.74, -2.03], ["Se", 2.05, 0.69, 0.96], ["Se", -0.81, -2.04, 0.93], ["Pb", 2.2, 0.65, -2.1], ["Pb", -0.82, -2.35, -2.09], ["Pb", 2.19, -2.36, 0.92], ["Se", 2.27, -2.42, -2.16], ["Se", -0.87, 3.92, 0.96], ["Se", -4.01, 0.75, 0.96], ["Se", -0.87, 0.75, 4.1], ["Pb", -0.86, 3.8, -2.06], ["Pb", 2.13, 3.77, 0.94], ["Pb", -3.94, 0.72, -2.06], ["Pb", -3.89, -2.27, 0.94], ["Pb", 2.16, 0.71, 4.01], ["Pb", -0.84, -2.27, 3.98]]}}}, "notes": {"on all the methods": ["Charges from +4 to −2 were calculated, in a supercell of 54 atoms whose images lie 13.0 Å apart. There, at one mean-value k-point, away from Γ, VASP relaxed 83 defect structures with PBEsol, and then, with r²SCAN+rVV10, the best at each charge that the defect held. A relaxation stops, often at its first step in the second functional, once it is predicted to gain under 4 meV more in the first or 8 meV in the second (16 after its first step), and that gain is counted. One that runs out of steps may have up to 50 meV left. The size correction (after Kumagai and Oba) uses a static permittivity of over 200. Of the structures in PBEsol, 36 began from random distortions, at charges of 0, −1 and −2. Where PBEsol left other forms near the best there, the lowest few were relaxed in r²SCAN+rVV10 too. Last, seven in PBEsol began from the best structure of a nearby charge. That stage found no clearly lower state that is counted. Since the first supercell's size can decide between close structures, five more of them, at charges of 0, −1 and −2, were relaxed in r²SCAN+rVV10 in a larger one too. No clearly lower state came of that.", "An electron that might trap itself beside it wasn't sought.", "Only the nearest neighbours are listed, so longer bonds may be left out.", "Every value leaves out spin–orbit coupling, which in r²SCAN+rVV10 narrows the host's gap by 0.54 eV (95%).", "The host was relaxed with its symmetry kept. On a coarser k-mesh that both codes took, VASP's gap with the supercell's PAW files differs from our DFT code's in HSE06 by +0.020 eV (+2.7%), and in DD-RSH-CAM by +0.061 eV (+11.4%). The conduction-band bottom is set by our DFT code's gap, so depths below it from VASP's cells would change by as much against VASP's own.", "DD-RSH-CAM's share of exact exchange comes from the electronic permittivity in r²SCAN, and wasn't made self-consistent. Fitted to the screening in the random-phase approximation on r²SCAN's bands, its inverse range is 1.19 Å⁻¹.", "Spin–orbit coupling closes the host's gap in r²SCAN, or nearly does, and may invert its bands, so that gap's change may understate how far the edges move.", "The search can still miss a lower structure. In 91 settled defects of a random sample, twelve further random starting structures at each charge that they held lowered the least energy at some Fermi level by over 0.1 eV in 11, in r²SCAN's first supercell. The median of those falls was 0.4 eV (17% of the gap), and the largest 1.9 eV. Counting unstable charges too, 27 of 424 states fell by over 0.1 eV. This record's values include no such further random structures.", "To scale any error here, 0.1 eV is 14% of this crystal's gap in HSE06. The tests and other runs of ours that the methods' notes cite mostly used earlier builds of the programs."], "on r²SCAN+rVV10": ["Aligned by the mean electrostatic potential, HSE06's valence-band top lies 0.12 eV below r²SCAN+rVV10's, and its conduction-band bottom 0.03 eV above r²SCAN+rVV10's, whose gap is 0.57 eV with the supercell's settings. Unless it is said below, a deep level stays put while those edges move, so its depth changes by that edge's shift.", "With r²SCAN+rVV10, VASP also relaxed the states that are stable or nearly so in a larger supercell, of 128 atoms whose images lie 17.4 Å apart, and corrected them likewise. That changed their energies by +0.20 eV at 0, +0.16 eV at −1 and +0.18 eV at −2. In that cell they and the perfect crystal were last relaxed with four k-points in place of one, which by itself changed their energies by up to 0.03 eV. The results include those changes, while the structures and the relaxation that follows a capture are the first cell's. Any other charge takes the change of the nearest one that was repeated. Counting from the valence-band top, the first cell alone gave (0/−1) at 0.60 eV. A still larger cell might move the formation energy by up to as much again, either way.", "At a charge of 0, with two unpaired electrons and 81% of the atoms' spin on one Ni, it has 4 Se at 2.49 Å, where Pb had 6 Se at 3.07 Å (of which 2 Se are now 3.52 Å away), and lies 0.5 Å off the site. At a charge of −1, with one unpaired electron and 89% of the atoms' spin on one Ni, it has 3 Se at 2.34 to 2.38 Å, where Pb had 6 Se at 3.07 Å (of which 3 Se are now 4.13 to 4.26 Å away), and lies 1.5 Å off the site.", "At a charge of −1 the defect can capture a hole from the valence-band top, which frees 0.56 eV. The atoms then move, by 12.2 amu^½ Å in mass-weighted distance. Any error in HSE06's gap passes into these energies. The two charges' structures weren't found in matching places and orientations, and copies that are alike in the crystal can differ in energy in this supercell at its one k-point. So the final state was relaxed again from its copy nearest the initial structure, and ended 0.06 eV higher. The forces lead towards that copy, so the distance above is to it. With the atoms held, the captured hole's level lies near its band as the supercell's own run has that, which needn't be at the edge from which these energies count. So it may be mixed with that band's states, which would weaken the forces, and the relaxation energy, the phonons' energy, the Huang–Rhys factor, the barrier and any emission aren't settled. This isn't the light of a transition within Ni's own d or f shells, which wasn't calculated. In our tests of an earlier version of this method in GaN, emission peaks were 0.15 to 0.9 eV too low, or 4 to 26% of its gap. This capture's relaxation rests on one k-point in the first supercell, and has no usable check on more. ", "Where Ni has a partly filled d or f shell, its levels are less sure, since r²SCAN misplaces such a shell. At a charge of +2 a state with two unpaired electrons lay lowest in PBEsol, but had some of its charge in a band. So the one that was kept, with no unpaired electrons, may be an excited state, and that charge more stable than it seems.", "With the Fermi level at the valence-band top, the formation energy is 3.32 eV at a charge of +4, 2.79 eV at +3 and 2.55 eV at +2. By these runs those charges are never stable, and in a larger cell the defect may not keep them.", "The chemical potentials rest on energies at 0 K in r²SCAN+rVV10, by our DFT code, of the elements, the host and any competing phases, each relaxed within its symmetry and searched for lower magnetic states in small cells. Those phases were picked from lists of known and predicted crystals by earlier calculations and learned potentials' estimates, so one may have been missed. Unmeasured cells that seem to be only the host with a little of the guest weren't counted.", "The formation energy depends only on the difference between the two chemical potentials, and other pairs may give the same."], "on HSE06": ["Our DFT code then relaxed the perfect cell and seven of the defect's structures in HSE06, on the same lattice but without dispersion forces. The perfect cell's atoms hardly moved. The valence-band top is the perfect cell's highest level, moved by HSE06's step from its k-point to the true top, and the gap of 0.7 eV is HSE06's by our DFT code.", "At each structure's end our DFT code searched for a lower electronic state, with the net spin free. The atoms were held in that search, so it can miss a state that is lower only once they have moved. At a charge of −2 it found a state 0.08 eV lower, with a net moment of 0.0 μB, which isn't counted, since a carrier is in a band or a wide orbital there, which gains too much by exchange with itself in so small a cell.", "With r²SCAN+rVV10, VASP also relaxed the states that are stable or nearly so in a larger supercell, of 128 atoms whose images lie 17.4 Å apart, and corrected them likewise. That changed their energies by +0.20 eV at 0, +0.16 eV at −1 and +0.18 eV at −2. In that cell they and the perfect crystal were last relaxed with four k-points in place of one, which by itself changed their energies by up to 0.03 eV. HSE06 wasn't run in that cell, and its energies at those charges are given the same changes. Any other charge takes the change of the nearest one that was repeated.", "As the Fermi level rises through the gap, the defect's charge goes from 0 to −1. (0/−1) lies 0.57 eV above the valence-band top and 0.15 eV below the conduction-band bottom. No positive state was found to be stable in the gap.", "Counting from the valence-band top, the study from r²SCAN+rVV10's energies, in the same gap, has (0/−1) at 0.56 eV.", "At a charge of 0, with two unpaired electrons and 80% of the atoms' spin on one Ni, it has 4 Se at 2.53 Å, where Pb had 6 Se at 3.07 Å (of which 2 Se are now 3.48 Å away), and lies 0.4 Å off the site. At a charge of −1, with one unpaired electron and 93% of the atoms' spin on one Ni, it has 3 Se at 2.41 to 2.46 Å, where Pb had 6 Se at 3.07 Å (of which 3 Se are now 4.07 to 4.17 Å away), and lies 1.4 Å off the site.", "In HSE06 some of the charge is in a band at a charge of +4, +3 and +2, so those are left out.", "The defect's own relaxation in HSE06 gained 0.02 eV at 0, 0.06 eV at −1 and 0.02 eV at −2.", "At a charge of −1 the defect can capture a hole from the valence-band top, which frees 0.57 eV. The atoms then move, by 11.9 amu^½ Å in mass-weighted distance, and give 0.72 eV to phonons, which is more than that, so it gives off no light. Of that relaxation, 0.11 eV is the correction for the cell's size, mostly for the ions' polarisation beyond it. The motion and its forces are only those within the cell. By the forces that set off that motion, the phonons' mean energy is 11 meV, and so the Huang–Rhys factor is 66. The two states' parabolas cross 0.01 eV up, which is the classical barrier to capture without light. Any error in HSE06's gap passes into these energies. The two charges' structures weren't found in matching places and orientations, and copies that are alike in the crystal can differ in energy in this supercell at its one k-point. So the final state was relaxed again from its copy nearest the initial structure, and ended 0.10 eV higher. The forces lead towards that copy, so the relaxation and distance above are to it. Stiff modes rule the phonons' mean energy, so the Huang–Rhys factor is a lower bound. This isn't the light of a transition within Ni's own d or f shells, which wasn't calculated. This hybrid's light, as it's calculated here, wasn't checked against measurement. This capture's relaxation rests on one k-point in the first supercell, and has no usable check on more. ", "Where Ni has a partly filled d or f shell, its levels are less sure, since its starting structures and spins come from semilocal functionals, and a hybrid too can misplace such a shell."], "on DD-RSH-CAM": ["Our DFT code then relaxed the perfect cell and seven of the defect's structures in DD-RSH-CAM, on the same lattice but without dispersion forces. The perfect cell's atoms hardly moved. The valence-band top is the perfect cell's highest level, moved by DD-RSH-CAM's step from its k-point to the true top, and the gap of 0.5 eV is DD-RSH-CAM's by our DFT code. DD-RSH-CAM's share of exact exchange falls from 100% at short range to 6% at long range, which is the inverse of the crystal's electronic permittivity, and is half way between at 0.4 Å.", "At each structure's end our DFT code searched for a lower electronic state, with the net spin free. The atoms were held in that search, so it can miss a state that is lower only once they have moved. At a charge of −2 it found a state 1.64 eV lower, with a net moment of 2.0 μB, which isn't counted, since a carrier is in a band or a wide orbital there, which gains too much by exchange with itself in so small a cell.", "With r²SCAN+rVV10, VASP also relaxed the states that are stable or nearly so in a larger supercell, of 128 atoms whose images lie 17.4 Å apart, and corrected them likewise. That changed their energies by +0.20 eV at 0, +0.16 eV at −1 and +0.18 eV at −2. In that cell they and the perfect crystal were last relaxed with four k-points in place of one, which by itself changed their energies by up to 0.03 eV. DD-RSH-CAM wasn't run in that cell, and its energies at those charges are given the same changes. Any other charge takes the change of the nearest one that was repeated.", "The defect is neutral at every Fermi level, with no level found in the gap. No positive state was found to be stable in the gap. No negative state was found to be stable in the gap.", "Counting from the valence-band top, the study from r²SCAN+rVV10's energies, in HSE06's gap of 0.7 eV, has (0/−1) at 0.56 eV. That puts (0/−1) 0.16 eV below HSE06's conduction-band bottom.", "At a charge of 0, with two unpaired electrons and 92% of the atoms' spin on one Ni, it has 4 Se at 2.58 Å, where Pb had 6 Se at 3.07 Å (of which 2 Se are now 3.37 Å away), and lies 0.4 Å off the site.", "In DD-RSH-CAM some of the charge is in a band at a charge of +4, +3 and +2, so those are left out.", "The defect's own relaxation in DD-RSH-CAM gained 0.09 eV at 0, 0.17 eV at −1 and 0.33 eV at −2.", "Where Ni has a partly filled d or f shell, its levels are less sure, since its starting structures and spins come from semilocal functionals, and a hybrid too can misplace such a shell."]}, "run_times": ["HSE06 single point, with a search for lower states, in our DFT code, 2 runs (54 atoms): 352 to 1,427 s each on 8 vCPUs (AMD EPYC, Intel Xeon).", "HSE06 relaxation, with a search for lower states, in our DFT code, 9 runs (54 atoms): 225 to 9,072 s each on 8 vCPUs (Intel Xeon).", "HSE06 band edges of the host in our DFT code (2 atoms): 8 s on 16 vCPUs (AMD EPYC).", "DD-RSH-CAM single point, with a search for lower states, in our DFT code (54 atoms): 662 s on 8 vCPUs (Intel Xeon).", "DD-RSH-CAM relaxation, with a search for lower states, in our DFT code, 8 runs (54 atoms): 717 to 20,909 s each on 8 vCPUs (Intel Xeon).", "DD-RSH-CAM band edges of the host in our DFT code (2 atoms): 8 s on 16 vCPUs (AMD EPYC).", "HSE06 single point of a reference in our DFT code, 2 runs (1 atoms): 21 to 94 s each on 8 vCPUs (AMD EPYC).", "r²SCAN+rVV10 single point, with a search for lower states, in our DFT code, 3 runs (54 atoms): 171 to 491 s each on 8 vCPUs (Intel Xeon).", "r²SCAN+rVV10 single point of a reference in our DFT code, 2 runs (1 atoms): 5 to 14 s each on 8 vCPUs (AMD EPYC, Intel Xeon)."]}